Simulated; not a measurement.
{"formula": "LaGaO3", "space_group": "Pnma", "property": "relaxed structure and ground state", "method": {"name": "revPBE+D3", "program": "dft", "in_general": "The crystal is relaxed with density functional theory in a plane-wave PAW code, using revPBE+D3, with spin. That is revPBE, a GGA functional, with the D3(BJ) correction for dispersion forces. DFT starts from a learned potential's guess (PET-MAD or PET-OMat) where that lies near the starting structure, and from the starting structure too where the guess goes far. A few collinear magnetic orders are tried wherever a moment survives, and the relaxation keeps the starting symmetry unless such an order lowers it. All this is at 0 K, for perfectly ordered crystals, without zero-point energy, spin–orbit coupling or a Hubbard U."}, "structure": {"cell": {"a": 5.538, "b": 7.823, "c": 5.532}, "sites": [["La", "4c", 0.03, 0.25, 0.4931], ["Ga", "4a", 0, 0, 0], ["O", "4c", -0.0128, 0.25, 0.9245], ["O", "8d", 0.2174, 0.5404, 0.7181]], "relaxed_in": "revPBE+D3", "starting_structure": "a measured one from the Crystallography Open Database", "before_relaxation": {"space_group": "Pnma", "cell": {"a": 5.49, "b": 7.771, "c": 5.523}, "sites": [["La", "4c", 0.0175, 0.25, 0.4964], ["Ga", "4a", 0, 0, 0], ["O", "4c", 0.005, 0.25, 0.9335], ["O", "8d", 0.219, 0.5371, 0.72]]}}, "values": {"volume_Å3_per_atom": 11.98, "density_g_per_cm3": 7.11, "formation_energy_eV_per_atom": -2.692, "band_gap_eV": 3.6, "least_direct_gap_eV": 3.71, "magnetic_order": "none"}, "measured": ["Measured at an unlisted temperature: a = 5.490 Å, b = 7.771 Å and c = 5.523 Å (Vasylechko et al., Materials Research Bulletin 35, 333, 2000; COD 1526869). The relaxed volume is 1.7% larger. In the measured cell, the relaxed fractional coordinates put every atom within 0.11 Å of its measured place."], "notes_on_the_results": {"notes": ["Relaxed LaGaO₃: space group Pnma, 20 atoms in the primitive cell, 11.98 Å³ per atom, 7.11 g/cm³", "Neighbours: La has 9 O at 2.40 to 3.04 Å [1 more O at 3.15 Å]. Ga has 6 O at 2.00 Å [GaO₆ octahedron]. O1 has 2 Ga at 2.00 Å (156° apart) and 3 La (1 at 2.40, 1 at 2.57 and 1 at 3.04 Å). O2 has 2 Ga at 2.00 Å (157° apart) and 3 La (1 at 2.44, 1 at 2.64 and 1 at 2.79 Å). The shortest La–Ga distance is 3.26 Å, La–La 3.86 Å and Ga–Ga 3.91 Å.", "Formation energy: −2.692 eV per atom, from double hcp La (space group P6_3/mmc), α-Ga (space group Cmce) and O₂ molecules.", "Magnetism: no moments survive from a start with parallel spins.", "Band gap (revPBE+D3): 3.60 eV, indirect, from the zone-boundary point k = (0.5, 0, 0.5) to Γ. The least direct gap is 3.71 eV, at Γ. Here k is in the reciprocal axes of the conventional cell."]}, "run_times": {"this_calculation": ["revPBE+D3 single point, 2 runs (20 atoms): 7 s (150 k-points) and 10 s (36 k-points, spin-polarised) on 4 vCPUs (AMD EPYC).", "revPBE+D3 relaxation (20 atoms, 36 k-points, 8 steps): 28 s on 4 vCPUs (AMD EPYC).", "revPBE+D3 single point with band energies, 2 runs (20 atoms, 36 k-points): 6 s (bands at 15 k-points) and 15 s (bands at 75 k-points) on 4 vCPUs (AMD EPYC).", "s-dftd3, D3 dispersion energies at several volumes (20 atoms): 1 s on 4 vCPUs (Intel Xeon).", "Together these used 4.5 vCPU-minutes."]}}